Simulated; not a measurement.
{"formula": "MoMnPd4", "space_group": "P4/mmm", "property": "magnetocrystalline anisotropy and orbital moments", "method": {"name": "r²SCAN with spin–orbit coupling, in the projected form, by second variation, summed by tetrahedra", "program": "dft", "known_error": "On 20 ferromagnetic metals in our tests, given their measured structures and orders, it had the measured easy direction for 16 and the anisotropy constant within a factor of two for 10, but another order can reverse its sign. r²SCAN has no unique form for spins that can tilt. On 60 random magnets with small cells, in the DFT code but with smearing, older PAW data and coarser k-meshes, the spin–orbit part in its multicollinear form, which we trust less, differed from the projected form's by a median of 21%, and had the other sign for 6. In the projected form, second variation came within 10% of self-consistent runs for 56 of the 58 of those that had both."}, "notes": ["In the calculated order, spins are opposed in all of the Mn–Mn pairs at 2.77 Å and in none at 3.92 Å. The real crystal's pattern can be another.", "The anisotropy is for 0 K, and includes the dipolar energy. We haven't tested the orbital moments against measurements.", "The remaining notes are on the crystal's structure and ground state.", "r²SCAN can give a metal moments that are too large, or that the real one lacks, and can choose the wrong order."], "values": {"anisotropy_constant_MJ_per_m3": -0.35, "anisotropy_energy_meV_per_magnetic_atom": -0.19, "easy_plane_at_right_angles_to": "c", "direction_is_clear_of_the_k_point_error": true, "orbital_moments_μB": {"spins along c": {"Mn": 0.014}, "spins along a": {"Mn": 0.015}}}, "structure": {"cell": {"a": 2.772, "c": 11.565}, "sites": [["Mo", "1a", 0, 0, 0], ["Mn", "1d", 0.5, 0.5, 0.5], ["Pd", "2g", 0, 0, 0.3425], ["Pd", "2h", 0.5, 0.5, 0.1655]], "relaxed_in": "r²SCAN", "starting_structure": "a calculated one from the Alexandria database"}, "ground_state": {"method": "r²SCAN", "program": "dft", "energy_above_hull_meV_per_atom": 16, "magnetic_order": "antiferromagnetic"}, "notes_on_the_results": {"notes": ["Spin–orbit coupling is added to the collinear state by second variation. In r²SCAN the spin moments within atomic spheres are Mn ±4.04 μB.", "The spins lie in the plane at right angles to c. Along c they cost 0.193 meV per magnetic atom more, so K = −0.348 MJ/m³, to within about 0.008 from the k-points and how they are summed.", "In meV per magnetic atom, the energy along a less that along c is made of −0.272 from spin–orbit coupling in second variation with smearing, −0.009 from removing the smearing and +0.088 from the dipolar fields between the atoms (without a sample's shape). Half the change in each element's spin–orbit energy is Mo +0.025, Mn −0.199, Pd −0.098. That splits what two elements cause together equally between them, and would add up to the first part if second order were exact.", "Orbital moments are means over a site's atoms, projected on orthogonalised (Löwdin) atomic orbitals, in second variation, and positive where parallel to the atom's spin.", "The dipolar part is summed over the spin density of the run without spin–orbit coupling. It leaves out each atom's field on itself, taking an atom to be all the points that lie nearest to it.", "In its projected form, r²SCAN sees the spin density only along the direction that is being tested, so a tilt of the spins away from that direction has no exchange field.", "The finest k-mesh has 1,600 points. The directions' energies are summed on it by tetrahedra, which have no smearing but converge more slowly with the k-mesh. The density, the spin and orbital moments and the elements' shares have a Gaussian smearing of 0.1 eV. The PAW data and the cutoff, of 528 eV, are the defaults of the DFT code."]}, "run_times": {"this_property": ["r²SCAN single point (12 atoms, 200 k-points, spin-polarised): 18 s on 4 vCPUs (Intel Xeon).", "NumPy and SciPy, dipolar sum over the spin density: 5 s on 4 vCPUs (Intel Xeon).", "r²SCAN single point with force-theorem magnetic anisotropy, continued from the converged state, 2 runs (12 atoms, 200 k-points, spin-polarised): 72 s and 2.7 min (1,600-point k-mesh for the non-self-consistent bands) on 4 vCPUs (Intel Xeon).", "Together these used 17 vCPU-minutes."]}}